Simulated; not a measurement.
{"formula": "FrAlH2", "space_group": "Cmcm", "property": "refractive index and optical absorption", "method": {"name": "r²SCAN by independent particles, moved to HSE06's gap, without excitons, local fields, phonons or spin–orbit coupling", "program": "dft", "known_error": "In our tests on 54 crystals with direct gaps over 1.2 eV, it missed the refractive index measured below the gap by 3% on average, while Abbe numbers were about a quarter too high, and absorption near the edge was often only half the measured."}, "notes": ["The onsets share the error of HSE06's gap. In our tests on 150 semiconductors to which it gave 1 to 4 eV, HSE06 missed the measured gap by 0.3 eV on average, and was up to about 1 eV too narrow in ionic ones.", "The remaining notes are on the crystal's structure and ground state.", "Nearly all the compounds of Fr from which the hull is built are copies of like elements' compounds, so a missing competing phase is likelier than usual."], "structure": {"cell": {"a": 6.24, "b": 13.089, "c": 4.896}, "sites": [["Fr", "4c", 0, 0.1481, 0.25], ["Al", "4c", 0, 0.4538, 0.25], ["H", "8g", 0.2042, 0.3709, 0.25]], "relaxed_in": "r²SCAN", "starting_structure": "a guess, made by putting other elements into another crystal's structure, with its cell estimated from like compounds, by learned potentials and a fit to DFT's volumes"}, "values": {"refractive_index_at_long_wavelengths": 2.25, "electronic_permittivity": 5.19, "refractive_index_at_589_nm": 2.3, "refractive_index_at_589_nm_by_polarisation": {"along a": 2.1, "along b": 2.13, "along c": 2.68}, "birefringence_at_long_wavelengths": 0.809, "birefringence_at_589_nm": 0.582, "abbe_number": null, "onset_of_direct_absorption_at_1_per_μm_eV": 1.41, "onset_above_band_gap_eV": 0.08, "onset_of_direct_absorption_at_10_per_μm_eV": 1.6, "direct_absorption_at_589_nm_per_μm": 12, "efficiency_of_an_ideal_solar_cell_0.5_μm_thick_by_direct_absorption_percent": 30.8}, "ground_state": {"method": "r²SCAN", "program": "dft", "energy_above_hull_meV_per_atom": 9, "magnetic_order": "none"}, "notes_on_the_results": {"notes": ["Every transition is moved up by 0.34 eV, which makes the least direct gap 1.40 eV, as in HSE06. The band gap in HSE06 is 1.33 eV, and without phonons nothing is absorbed between the two.", "The transition across r²SCAN's least direct gap, at Γ, is allowed: its Kane energy 2|p|²/m is 2.29 eV, as a mean over polarisations (0.00 along a, 0.00 along b and 6.9 along c).", "Some polarisation reaches 1 per μm at 1.40 eV, and at 3.24 eV all of them do, a spread of 1.85 eV. By axis, it is first reached at 3.24 eV along a, 2.90 eV along b and 1.40 eV along c.", "Up to 8 eV, the mean ε₂, smoothed by 0.1 eV, has peaks of 4.0 at 1.6 eV, 5.4 at 4.2 eV, 3.7 at 5.9 eV and 2.8 at 7.8 eV.", "Light of 589 nm lies above the direct gap, so the index there is the real part of a complex one, which we haven't tested and which can change fast with the wavelength. The mean index doesn't rise from 656 nm to 486, where it is 2.34 and 1.96, so it has no Abbe number.", "The mean indices, the absorption, its onsets and the efficiency are from n and k averaged over the three principal polarisations, whose permittivities are the eigenvalues of the complex tensor. The electronic permittivity is the mean of those eigenvalues in the static limit, and so needn't be the mean index squared. At 589 nm the three polarisations have indices of 2.10, 2.13 and 2.68, and coefficients 4πk/λ of 0.30, 0.09 and 36 per μm. Where the polarisations differ much, a real film or powder can be far from their mean, depending on its grains' size and orientation.", "Sunlight (AM1.5G) offers 35.3 mA/cm² above the band gap of 1.33 eV, of which a film 500 nm thick on a mirror, with no reflection at its front, absorbs 32.6 by direct transitions. With only the radiative loss of a perfect absorber with that gap, a film's efficiency would be 30.8%.", "The remaining notes are on the crystal's structure and ground state.", "At its size, the gap in r²SCAN is typically 20 to 40% too narrow, by our tests, and can be under half the real one."]}, "run_times": {"this_property": ["HSE06 single point with band energies, 2 runs (8 atoms, 90 k-points): 12 s (bands at 3 k-points) and 13 s (bands at 1 k-point) on 16 vCPUs (Intel Xeon).", "r²SCAN single point with independent-particle optics, 2 runs (8 atoms, 96 k-points): 6 s (1 k-point for the optics, 13 empty bands) and 2.0 min (37 empty bands, k·p interpolation between the k-points) on 4 vCPUs (AMD EPYC).", "Together these used 15 vCPU-minutes."]}}